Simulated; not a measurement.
{"what": "The passage of one Ga atom through graphene with a divacancy whose 4 rim atoms each carry one H.", "series": ["Metals through graphene with a divacancy whose 4 rim atoms each carry one H (the metal changes)", "Ga through openings in graphene (the opening changes)"], "method": "Plane-wave PAW DFT in our DFT code, with a smooth cutoff about 510 eV, Gaussian smearing of 0.05 eV, a dipole correction and a search for lower electronic states at each minimum and top. Structures, and every value that names no other method, are from r²SCAN+rVV10 on a shifted 2×2 k-mesh, at its own lattice constant. The values of HSE06+rVV10, rev-vdW-DF2, RPBE are single points at those structures, and not their own minima or saddles. HSE06's rVV10 has our DFT code's own fitted damping. RPBE has no dispersion. Each value under energies includes the change that r²SCAN+rVV10 gave on a shifted 4×4 k-mesh. The periodic cell is neutral, with one guest, and the sheet free-standing, with no substrate, metal film or field. Energies are static, with no zero-point or thermal terms, and with collinear spin and no spin–orbit coupling.", "search": "The learned potential PET-MAD-S 1.6 proposed the structures: it dropped the atom on up to ten spots of each face (or of one, where they're alike) and put it at 16 random places in the sheet, all within 2.5 Å of the defect's middle, and relaxed 2 ways through, of which 1 had its minima relaxed in DFT. The minima and tops given here were then relaxed in r²SCAN+rVV10, with every atom free and the cell fixed, the tops by a climbing elastic band. The atom was also dropped into the widest channel in r²SCAN+rVV10 itself. The path is the lowest over all those hops, which may be joined through copies by symmetry. Hops that looked far lower than the highest weren't climbed. No path was tried on which the atom stays behind in place of one of the sheet's, so a lower route may exist. The landings and the path were chosen on the coarser k-mesh. In choosing the deepest minimum, one more within 0.15 eV of the lowest was also compared on the finer one.", "lab_check": "The barriers are unchecked, as we found no measured one for a metal's passage through a known opening. Against related measurements, mostly on supported sheets or bulk crystals, r²SCAN+rVV10 missed two of our marks. Taking a top under the free atom's energy plus 0.3 eV as passable, it gave 4 of 5 reported outcomes (3 of them inferred with DFT's help), but not the only one that was blocked, Au at bilayer silica. For K on graphene it gave a binding 46% (0.46 eV) stronger, and a height just over 7% lower, than those on graphite, against marks of 25% and 7%. It met our marks on 6 bond lengths in graphene's holes (1.2% off on average; 4 are EXAFS fits of N-doped carbon powders) and on adatoms' sites and magnetism (5 of 6 right, but not Co's site).", "known_errors": "The search can miss a lower path or minimum. A second one, with other random starts and twice the effort, moved 5 of 58 random cases' barriers by over 0.1 eV: one down by 0.4 eV (53%), and four up by 8 to 14%. Another learned potential led DFT to a barrier over 0.1 eV lower in 2 of 27 (by 4 to 5%), and to such a deeper minimum in 1 of 28 (by 7% of its binding). Cells about twice as large moved 10 barriers by 0.05 eV on average (1.5% of their mean, but 45% of the smallest), and their binding energies by up to 7%, though the cases that depend most on the k-mesh weren't among them. In 4 cases VASP, on the same structures, differed by up to 0.02 eV in the barrier (at most 8%) and up to 0.13 eV in the binding energy (29% of that one).", "definitions": "A minimum counts if the guest has pulled none of the sheet's atoms from its place and lies within 3.3 Å of the defect's axis, or else only where no other was found. A landing is the lowest such one that an atom dropped from that side relaxed into, which can lie within the sheet, or at which the proposed paths stopped at over 0.5 Å from the middle on that side, if the way from there has the same top. A barrier is the path's top over that landing, so it leaves out the energy to get away again afterwards. The binding energy is the free atom's and the empty sheet's, less that of the deepest minimum that counts, which needn't lie on the path. A height is over the sheet's middle plane, as that lies about the atom. The solid metal is α-Ga.", "empty_sheet": {"cell": "C70H4", "unstrained_lattice_constant_A": 2.455, "faces_are_alike": true, "widest_straight_channel_radius_to_the_nuclei_A": 1.35, "buckling_A": 1.16, "cell_moment_muB": {"r²SCAN+rVV10": 0.0, "HSE06+rVV10": 0.0, "rev-vdW-DF2": 0.0, "RPBE": 0.0}, "work_function_of_the_upper_face_eV": 4.27, "about": "This is the lowest form that was found from starts near the plain cut. One whose atoms have hopped to other sites could be lower.", "largest_move_as_the_opening_relaxed_A": 1.48}, "free_atom_moment_muB": {"r²SCAN+rVV10": 1.0, "HSE06+rVV10": 1.0, "rev-vdW-DF2": 1.0, "RPBE": 1.0}, "energies": {"barrier_from_above_eV": {"r²SCAN+rVV10": 1.97, "HSE06+rVV10": 2.08, "rev-vdW-DF2": 1.98, "RPBE": 1.8}, "binding_energy_eV": {"r²SCAN+rVV10": 1.2, "HSE06+rVV10": 1.22, "rev-vdW-DF2": 1.15, "RPBE": 0.55}, "top_over_the_free_atom_eV": {"r²SCAN+rVV10": 0.77, "HSE06+rVV10": 0.86, "rev-vdW-DF2": 0.83, "RPBE": 1.25}, "deepest_minimum_over_the_solid_metal_eV": {"r²SCAN+rVV10": 1.83}, "top_over_the_solid_metal_eV": {"r²SCAN+rVV10": 3.8}, "deepest_minimum_over_an_adatom_on_the_perfect_sheet_eV": {"r²SCAN+rVV10": -0.22, "HSE06+rVV10": -0.23, "rev-vdW-DF2": -0.13, "RPBE": -0.07}, "top_over_an_adatom_on_the_perfect_sheet_eV": {"r²SCAN+rVV10": 1.75, "HSE06+rVV10": 1.86, "rev-vdW-DF2": 1.85, "RPBE": 1.73}}, "agreement": {"barrier_from_above": "The 4 functionals span 0.28 eV (14% of r²SCAN+rVV10's value), and agree on the sign.", "binding_energy": "The 4 functionals span 0.67 eV (56% of r²SCAN+rVV10's value), and agree on the sign.", "top_over_the_free_atom": "The 4 functionals span 0.48 eV (62% of r²SCAN+rVV10's value), and agree on the sign."}, "rates": {"about": "log₁₀ of the passages a second of an atom at the upper landing, by Arrhenius's law with an assumed, and not calculated, attempt frequency of 10¹³ per second. It leaves out getting away on the far side, and the atom's leaving by easier ways.", "at_100_C": {"r²SCAN+rVV10": -13.6, "HSE06+rVV10": -15.1, "rev-vdW-DF2": -13.7, "RPBE": -11.3, "spread_in_decades": 3.8}, "at_400_C": {"r²SCAN+rVV10": -1.7, "HSE06+rVV10": -2.6, "rev-vdW-DF2": -1.8, "RPBE": -0.5, "spread_in_decades": 2.1}}, "landing_from_above": {"height_A": 2.05, "nearest_neighbours_A": {"C": [2.41, 2.41, 2.62, 2.62]}, "guest_hirshfeld_moment_muB": 0.15, "guest_bader_charge_e": 0.53, "largest_move_of_a_sheet_atom_A": 0.12, "cell_moment_muB": {"r²SCAN+rVV10": 1.0, "HSE06+rVV10": 1.0, "rev-vdW-DF2": 0.9, "RPBE": 0.97}, "work_function_of_the_upper_face_eV": 3.96}, "top_of_the_path": {"height_A": 1.37, "nearest_neighbours_A": {"C": [2.05]}, "guest_hirshfeld_moment_muB": 0.34, "guest_bader_charge_e": 0.71, "largest_move_of_a_sheet_atom_A": 1.87, "cell_moment_muB": {"r²SCAN+rVV10": 1.0, "HSE06+rVV10": 1.0, "rev-vdW-DF2": 1.0, "RPBE": 1.0}, "work_function_of_the_upper_face_eV": 4.18, "energy_of_bending_the_sheet_alone_eV": 3.64}, "path": {"about": "From above to below, in r²SCAN+rVV10, without the finer mesh. Energies count from the landing from above, and the images' include the smearing's entropy.", "steps": [{"minimum_eV": 0.0, "height_A": 2.05, "nearest_neighbours_A": {"C": [2.41, 2.41, 2.62, 2.62]}}, {"hop": "climbed", "top_eV": 1.97, "images_height_A": [2.05, 2.08, 1.99, 1.94, 1.37, 0.8, 0.27, -0.19, -0.56], "images_eV": [0.0, 0.4, 1.16, 1.09, 1.97, 1.75, 1.8, 1.82, 1.73], "images_cell_moment_muB": [1.0, 1.0, 1.0, 1.0, 1.0, 1.0, 1.0, 1.0, 1.0], "its_dips_relaxed": [{"minimum_eV": 1.0, "height_A": 2.05, "nearest_neighbours_A": {"C": [2.12]}}, {"minimum_eV": 1.67, "height_A": 1.2, "nearest_neighbours_A": {"C": [2.05, 2.05]}}]}, {"minimum_eV": 1.73, "height_A": -0.56, "nearest_neighbours_A": {"C": [1.96, 2.04, 2.05]}}, {"hop": "climbed", "top_eV": 1.97, "images_height_A": [-0.56, -1.09, -1.38, -1.81, -2.05, -1.98, -2.02, -2.07, -2.05], "images_eV": [1.73, 1.69, 1.97, 1.31, 1.0, 1.15, 0.8, 0.01, 0.0], "images_cell_moment_muB": [1.0, 1.0, 1.0, 1.0, 1.0, 1.0, 1.0, 1.0, 1.0], "its_dips_relaxed": [{"minimum_eV": 1.0, "height_A": -2.05, "nearest_neighbours_A": {"C": [2.12]}}]}, {"minimum_eV": 0.0, "height_A": -2.05, "nearest_neighbours_A": {"C": [2.41, 2.41, 2.62, 2.62]}}], "crosses_this_far_from_the_axis_A": 0.1}, "structures": {"about": "Cartesian positions in Å, from r²SCAN+rVV10, of the guest and of 24 of the sheet's atoms about its way.", "cell": [[14.728, 0.0, 0.0], [-7.364, 12.755, 0.0], [0.0, 0.0, 14.0]], "empty": ["C -1.83 2.49 0.25", "C -0.61 1.87 0.58", "C -1.84 3.91 0.16", "C 0.61 -1.87 -0.58", "C 1.83 -2.49 -0.25", "C 1.92 0.40 0.58", "C 3.07 -0.34 0.25", "C 0.61 2.52 0.52", "C 1.87 1.79 0.52", "C 0.62 3.92 0.30", "C 3.05 -1.76 0.00", "C 3.08 2.50 0.30", "C -4.30 -0.36 -0.16", "C -3.08 -2.50 -0.30", "C -3.07 0.34 -0.25", "C -1.92 -0.40 -0.58", "C -3.05 1.76 0.00", "C -0.62 -3.92 -0.30", "C -1.87 -1.79 -0.52", "C -0.61 -2.52 -0.52", "H -1.04 0.14 -0.86", "H -0.64 0.83 0.86", "H 1.04 -0.14 0.86", "H 0.64 -0.83 -0.86"], "landing_from_above": ["Ga -0.94 -1.61 1.65", "C -1.82 2.49 0.28", "C -0.60 1.89 0.60", "C -1.83 3.91 0.19", "C 0.59 -1.84 -0.46", "C 1.82 -2.48 -0.17", "C 1.93 0.42 0.61", "C 3.07 -0.33 0.29", "C 0.63 2.54 0.55", "C 1.88 1.81 0.55", "C 0.63 3.93 0.31", "C 3.04 -1.76 0.07", "C 3.09 2.51 0.31", "C -4.30 -0.36 -0.16", "C -3.10 -2.52 -0.38", "C -3.06 0.34 -0.18", "C -1.89 -0.41 -0.47", "C -3.04 1.75 0.06", "C -0.63 -3.94 -0.37", "C -1.88 -1.81 -0.55", "C -0.63 -2.54 -0.55", "H -1.02 0.13 -0.77", "H -0.60 0.85 0.88", "H 1.04 -0.10 0.89", "H 0.62 -0.81 -0.77"], "top_of_the_path": ["Ga -0.39 -0.10 1.39", "C -1.86 2.48 0.42", "C -0.65 1.92 1.12", "C -1.86 3.88 0.23", "C 0.62 -1.88 -0.56", "C 1.81 -2.51 -0.22", "C 1.95 0.38 0.93", "C 3.06 -0.38 0.33", "C 0.64 2.53 0.70", "C 1.85 1.80 0.65", "C 0.62 3.90 0.34", "C 3.04 -1.77 0.04", "C 3.06 2.48 0.27", "C -4.30 -0.38 -0.15", "C -3.08 -2.52 -0.39", "C -3.06 0.32 -0.15", "C -1.90 -0.41 -0.45", "C -3.04 1.75 0.10", "C -0.63 -3.95 -0.42", "C -1.87 -1.81 -0.56", "C -0.61 -2.54 -0.59", "H -1.04 0.17 -0.78", "H -0.80 2.14 2.19", "H 1.78 0.06 1.96", "H 0.67 -0.82 -0.79"]}, "run_times": ["relaxation with r²SCAN+rVV10 in our DFT code (2 atoms): 4 s on 8 vCPUs (AMD EPYC).", "starting structures, relaxed by the learned potential PET-MAD-S 1.6 (74 atoms): 76 s on 4 vCPUs (AMD EPYC).", "r²SCAN+rVV10 relaxations in our DFT code, with searches for lower electronic states, 21 runs (74 to 75 atoms): 94 to 668 s each on 16 vCPUs (AMD EPYC, AMD EPYC 9755, Intel Xeon).", "a search for resting places and paths, by the learned potential PET-MAD-S 1.6 (75 atoms): 1,108 s on 8 vCPUs (AMD EPYC).", "r²SCAN+rVV10 climbing elastic band in our DFT code, with a search for lower electronic states at its top, 2 runs (75 atoms): 2,669 to 2,791 s each on 16 vCPUs (Intel Xeon).", "single points in our DFT code, with searches for lower electronic states, by r²SCAN+rVV10, rev-vdW-DF2, RPBE, 5 runs (1 to 75 atoms): 297 to 591 s each on 16 vCPUs (AMD EPYC, AMD EPYC 9755).", "HSE06+rVV10 single point in our DFT code, started from r²SCAN+rVV10's, with searches for lower electronic states, 2 runs (75 atoms): 35 to 37 s each on one H100.", "single points in our DFT code, with searches for lower electronic states, by r²SCAN+rVV10 (74 atoms): 200 s on 16 vCPUs (Intel Xeon).", "HSE06+rVV10 single point in our DFT code, started from r²SCAN+rVV10's, with searches for lower electronic states, 2 runs (1 to 74 atoms): 30 to 33 s each on one H200.", "r²SCAN+rVV10 relaxation of the solid metal in our DFT code (4 atoms): 29 s on 8 vCPUs (Intel Xeon)."]}